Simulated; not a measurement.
{"formula": "La2Pt4AgZn3", "space_group": "P-4m2", "property": "plasma frequency and Fermi velocity", "method": {"name": "r²SCAN", "program": "The DFT code and BoltzTraP2 26.3.1", "known_error": "In our tests on 28 metals, its plasma frequencies missed the measured ones by 13% in the median and were mostly too high, most of all in the magnets Fe and FeSn, at 1.7 and 2.6 times the measured."}, "notes": ["BoltzTraP2 interpolated the bands from 270 irreducible k-points. The sums over the Fermi surface are at 300 K, without spin–orbit coupling. The plasma frequency is Drude's, unscreened. All electrons are taken to have one mean free path λ, which isn't calculated. Correlations that make electrons heavier are left out."], "values": {"plasma_frequency_eV": 3.91, "rms_fermi_velocity_1e5_m_per_s": 5.14, "resistivity_times_mean_free_path_1e-16_ohm_m2": 17.6, "lowest_plasma_frequency_eV": 3.79, "highest_plasma_frequency_eV": 3.97, "resistivity_times_mean_free_path_along_best_axis_1e-16_ohm_m2": 17.6, "resistivity_times_mean_free_path_along_worst_axis_1e-16_ohm_m2": 17.7}, "structure": {"cell": {"a": 4.15, "c": 11.334}, "sites": [["La", "2g", 0, 0.5, 0.2448], ["Pt", "1a", 0, 0, 0], ["Pt", "1b", 0.5, 0.5, 0], ["Pt", "2g", 0, 0.5, 0.6543], ["Ag", "1c", 0.5, 0.5, 0.5], ["Zn", "1d", 0, 0, 0.5], ["Zn", "2g", 0, 0.5, 0.8741]], "relaxed_in": "r²SCAN", "starting_structure": "a calculated one from the Alexandria database"}, "ground_state": {"method": "r²SCAN", "program": "dft", "energy_above_hull_meV_per_atom": 55, "magnetic_order": "none"}, "notes_on_the_results": {"notes": ["The plasma frequency is 3.97 eV in the ab plane and 3.79 along c, with a root mean square of 3.91. On their own k-mesh, these sums have 0.43 states per eV and atom at the Fermi level.", "The resistivity times λ is 17.7 × 10⁻¹⁶ Ω m² in the ab plane and 17.6 along c, with a harmonic mean of 17.6."]}, "run_times": {"this_property": ["r²SCAN single point with band energies (10 atoms, 256 k-points, bands at 50 k-points): 27 s on 4 vCPUs (AMD EPYC).", "r²SCAN single point with band energies, 4 runs (10 atoms, 256 k-points): from 23 s (bands at 270 k-points) to 32 s (bands at 320 k-points) on 16 vCPUs (AMD EPYC), summing to 1.9 min.", "BoltzTraP2, band interpolation and Boltzmann transport, 3 runs (10 atoms, 9 bands): from 7 s (105 irreducible k-points) to 8 s (50 irreducible k-points) on 4 vCPUs (AMD EPYC), summing to 22 s.", "Together these used 34 vCPU-minutes."]}}